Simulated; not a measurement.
{"formula": "SrMnB2O5", "space_group": "Pbca", "property": "altermagnetism and spin splitting", "method": {"name": "r²SCAN+U (U = 1.7 eV on Mn)", "program": "dft", "known_error": "Its classing of a given order agreed with a second analysis for all 137 antiferromagnets in our tests, and r²SCAN overstated the largest splitting by 40% in the one metal that we set against photoemission (Yang et al., arXiv:2405.12575)."}, "notes": ["These values belong to the calculated collinear order, which may well not be the real one, and another order would have others.", "The remaining notes are on the crystal's structure and ground state.", "In our tests on oxides of divalent Mn or Ni, the gap in r²SCAN with a U was mostly too narrow, by up to 1.8 eV.", "r²SCAN+U can choose the wrong magnetic order, or give one to a crystal that really has none."], "caution": "Some of these results are doubtful; see the notes after them.", "values": {"is_altermagnet": true, "largest_spin_moment_within_a_sphere_μB": 4.26, "wave_type": "d", "mean_splitting_in_the_top_1_eV_of_filled_states_eV": 0.007, "mean_splitting_in_the_bottom_1_eV_of_empty_states_eV": 0.007, "largest_splitting_in_those_filled_states_eV": 0.049, "is_clearly_below_other_sorts_of_order": false, "best_other_order_less_best_altermagnet_meV_per_magnetic_atom": 0.2}, "structure": {"cell": {"a": 5.62, "b": 12.585, "c": 11.649}, "sites": [["Sr", "8c", 0.1044, 0.0921, 0.1179], ["Mn", "8c", 0.1305, 0.2355, 0.8674], ["B", "8c", 0.1243, 0.5109, 0.8775], ["B", "8c", 0.1299, 0.1716, 0.6143], ["O", "8c", 0.0045, 0.726, 0.8072], ["O", "8c", 0.0995, 0.0615, 0.6052], ["O", "8c", 0.1177, 0.0902, 0.3366], ["O", "8c", 0.1733, 0.0647, 0.9035], ["O", "8c", 0.2093, 0.7226, 0.5456]], "relaxed_in": "r²SCAN+U (U = 1.7 eV on Mn)", "starting_structure": "a guess, made by putting other elements into another crystal's structure, and relaxing or resizing it with learned potentials"}, "ground_state": {"method": "r²SCAN+U", "program": "dft", "energy_above_hull_meV_per_atom": 0, "magnetic_order": "antiferromagnetic"}, "notes_on_the_results": {"notes": ["In the calculated order, spins are opposed in all of the Mn–Mn pairs at 3.92 Å and in all at 4.19 Å. The real crystal's pattern can be another.", "It is an altermagnet, of d-wave type. No translation or inversion takes one spin's atoms to the other's, but a twofold screw rotation does. So the two spins' bands are split, with a sign that changes across two surfaces through Γ. Of the orders that were searched, the best that isn't an altermagnet lies within 0.5 meV per Mn of it, which is too close to rank. That compares the best order of each sort on the structure and k-points of the search's rougher runs, and so leaves out what each gains by relaxing. An order that alternates from cell to cell is no altermagnet. For each of the 7 distinct ways to double the cell, the one that is most like this order was also run, with no atom moved from this order's own relaxed structure. The lowest of those, which alternates across the (010) planes, lies within 0.5 meV per Mn of it, which is too close to rank. The energy that is given for the best other order counts the lowest of the doubled cells too.", "The splittings leave out spin–orbit coupling, and are between each band and the same band of the other spin at its k-point. A mean splitting is over a mesh of 251 k-points that is skewed to keep off the planes where symmetry allows no splitting. The largest splitting found in the top 1 eV of the filled states is 0.049 eV, between −0.40 and −0.35 eV from the valence top, at a point near k = (0.25, 0, 0.33). Bands are paired in order of energy, which understates a splitting where they cross. Here k is in the reciprocal axes of the conventional cell."]}, "run_times": {"this_property": ["r²SCAN+U single point with band energies (72 atoms, 60 k-points, bands at 125 k-points, spin-polarised): 2.0 min on 16 vCPUs (AMD EPYC).", "r²SCAN+U single point, 8 runs (spin-polarised): from 40 s (72 atoms, 48 k-points) to 8.1 min (144 atoms, 24 k-points) on 16 vCPUs, summing to 25 min.", "Together these used 7.1 vCPU-hours."]}}